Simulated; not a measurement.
{"formula": "KTmSnCl6", "space_group": "P312", "property": "Mössbauer parameters", "of": {"nucleus": "119Sn"}, "method": {"name": "r²SCAN+rVV10", "program": "our DFT code", "known_error": "In our tests its isomer shifts missed 27 measured ones by 0.12 mm/s on average, and its splittings were typically a quarter off, and too large for tin(II)."}, "notes": ["The parameters are for atoms at rest. Velocities are for the γ ray of 23.87 keV. The splitting has the sign of eQVzz, for the excited level's tabulated quadrupole moment Q of −132 mb (Stone, IAEA, INDC(NDS)-0833, 2021).", "The isomer shift is against CaSnO₃ or SnO₂, from the density at the nucleus by a straight line that is fitted to the measured shifts of 27 sites. How well it ranks similar crystals hasn't been tested. Any hyperfine field from the 4f moments of Tm is left out.", "Spin–orbit coupling is left out, which can move the gradients at and beside Sn. In our tests it moved some heavy elements' by next to nothing, and Bi's in Bi₂Se₃ by over half.", "The remaining notes are on the crystal's structure and ground state.", "Tm is calculated as trivalent, with its 4f electrons held in the core, so their moment and levels are left out. Its PAW file is pslibrary's, regenerated with an added f projector that was set by agreement with VASP.", "Tm's empty 4f level may really lie below the conduction band, and narrow the gap.", "The gap in r²SCAN+rVV10 is usually too narrow, unless a real 4f level lies inside it.", "The ground state's values with spin–orbit coupling are our DFT code's without it, plus the changes that VASP finds in r²SCAN, since our DFT code can't add it with our PAW files that hold 4f electrons in the core."], "values": {"sites": {"Sn": {"isomer_shift_mm_per_s": 4.39, "quadrupole_splitting_mm_per_s": -0.17, "Vzz_1e21_V_per_m2": 2.03, "asymmetry": 0, "Vzz_axis": "along c"}}}, "structure": {"cell": {"a": 7.118, "c": 6.337}, "sites": [["K", "1a", 0, 0, 0], ["Tm", "1d", "1/3", "2/3", 0.5], ["Sn", "1f", "2/3", "1/3", 0.5], ["Cl", "6l", 0.0248, 0.3771, 0.2655]], "relaxed_in": "r²SCAN+rVV10", "starting_structure": "a calculated one from the Alexandria database"}, "ground_state": {"method": "r²SCAN+rVV10", "program": "our DFT code", "energy_above_hull_meV_per_atom": 35, "magnetic_order_without_4f_moments": "none"}, "notes_on_the_results": {"notes": ["By Löwdin's projections, Sn's valence shell holds 1.96 s and 1.27 p electrons, of which the p orbital along the axis of Vzz holds 0.40 electrons, and the two across it 0.43 each on average. These counts move charge from anions to cations, so they compare only between sites with like neighbours, and to about 0.03 electron. In our tests an imbalance of under 0.2 electron followed the gradient poorly. In a few test crystals an s electron was worth about +3.6 mm/s of shift, and a p electron −0.4."]}, "run_times": {"this_property": ["Our DFT code, r²SCAN+rVV10 single point with electric field gradients (9 atoms, 150 k-points): 36 s on 4 vCPUs (Intel Xeon).", "Our DFT code, r²SCAN+rVV10 single point (9 atoms, 150 k-points): 41 s on 4 vCPUs (Intel Xeon).", "Together these used 5.1 vCPU-minutes."]}}